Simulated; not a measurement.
{"formula": "Be", "space_group": "P6_3/mmc", "property": "the elastic constants, and the bulk, shear and Young's moduli", "method": {"name": "small strains, starting from the crystal as relaxed in r²SCAN", "program": "VASP 6.6.1", "run_in": "r²SCAN", "as_run": ["VASP strained the relaxed crystal, in r²SCAN."], "in_general": "The cell is strained slightly along each independent direction, its atoms are relaxed, and the elastic constants are read from the stresses, in the ground state's own method and magnetic order. The moduli are Hill's means for a dense polycrystal at 0 K. They say how a perfect crystal gives at first, and nothing of when it yields or breaks. Our DFT code, VASP or ABINIT gives the forces and stresses, and our own scripts fit the constants to them. Outside our DFT code they also relax the atoms, and they correct VASP's stress for its cutoff."}, "notes": ["VASP strained the relaxed crystal, in r²SCAN."], "values": {"bulk_modulus_in_GPa": 125, "shear_modulus_in_GPa": 167, "Young's_modulus_in_GPa": 346}, "structure": {"cell": {"a": 2.265, "c": 3.565}, "sites": [["Be", "2c", "1/3", "2/3", 0.25]], "relaxed_in": "r²SCAN", "starting_structure": "a measured one from the Crystallography Open Database"}, "notes_on_the_results": {"notes": ["Elastic constants in GPa (atoms relaxed under strains of about 2%, x along a and y in the plane of a and b): C₁₁ = 326, C₁₂ = 27.3, C₁₃ = 4.4, C₃₃ = 401, C₄₄ = 175.", "A polycrystal, by Hill's mean: bulk modulus 125 GPa, shear modulus 167 GPa, Young's modulus 346 GPa, Poisson's ratio 0.04."]}, "run_times": {"this_calculation": ["The learned potential PET-OMat, finite-difference Hessian to precondition DFT's relaxation, 4 runs (2 atoms): 1 to 12 s each on 4 vCPUs, summing to 23 s.", "VASP, r²SCAN relaxation in a fixed cell for the elastic constants, 4 runs (2 atoms, 29,808 k-points): from 29 s (1 step) to 7.1 min (3 steps) on 16 vCPUs, summing to 13 min.", "Together these used 3.5 vCPU-hours."]}}